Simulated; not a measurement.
{"material": "amorphous Ca₈₀Al₂₀", "nominal_atomic_percent": {"Al": 20.0, "Ca": 80.0}, "how_its_cells_were_made": "The learned potential PET-MAD-S 1.6 cooled 6 melts of about 100 atoms (starting temperature 1400 to 1600 K) at 15 to 18 K/ps, with its pressure corrected to DFT's, to 45% of their starting temperature, and then to 300 K in a few ps. VASP, in r²SCAN at one k-point, without spin, then relaxed each glass's atoms and volume at 0 K. So fast a quench leaves more disorder than a real glass has, and the composition may really crystallise or unmix.", "cell": "Number 4 of 6. One cell's values scatter about the glass's.", "atoms_in_the_cell": {"Al": 20, "Ca": 80}, "structure": {"method": "A learned potential's quench, relaxed in r²SCAN by VASP.", "cubic_cell_side_angstrom": 15.524, "positions_angstrom": {"Al": [[1.48, 15.24, 6.27], [0.21, 4.94, 7.64], [11.97, 13.95, 15.36], [5.89, 3.39, 0.98], [12.81, 2.68, 11.75], [0.99, 4.91, 15.12], [2.2, 12.8, 5.07], [4.11, 11.11, 6.04], [1.25, 10.58, 6.26], [1.54, 4.0, 9.71], [5.64, 2.61, 13.93], [12.75, 14.15, 8.07], [9.17, 14.35, 0.15], [10.6, 13.07, 1.99], [8.94, 14.49, 10.55], [5.34, 11.82, 8.3], [10.0, 13.8, 8.21], [15.32, 14.86, 8.38], [10.63, 3.15, 13.27], [3.35, 8.92, 13.53]], "Ca": [[2.45, 12.97, 8.18], [15.22, 3.0, 1.92], [5.94, 14.64, 9.53], [1.95, 15.34, 3.16], [6.07, 8.87, 7.69], [3.08, 11.86, 14.85], [4.67, 14.57, 5.97], [14.68, 12.89, 5.71], [0.91, 14.98, 14.98], [6.17, 5.64, 5.42], [0.67, 2.71, 12.54], [14.14, 0.93, 5.61], [7.26, 5.5, 9.4], [2.93, 9.71, 8.88], [13.9, 14.18, 2.27], [11.15, 14.12, 5.16], [0.06, 5.82, 4.66], [7.73, 11.7, 1.26], [7.95, 14.71, 3.19], [2.93, 2.47, 0.1], [11.53, 12.48, 10.77], [7.71, 12.23, 6.24], [8.33, 0.54, 6.74], [14.79, 11.68, 9.05], [3.16, 5.17, 2.49], [10.23, 10.55, 3.85], [5.43, 15.39, 0.61], [4.05, 8.83, 1.28], [14.14, 12.26, 13.82], [12.76, 8.57, 13.56], [12.73, 5.84, 7.11], [6.51, 9.36, 14.21], [10.21, 11.61, 14.14], [0.92, 10.89, 2.84], [6.64, 9.26, 4.05], [9.21, 8.38, 11.74], [13.67, 9.2, 5.08], [7.79, 2.0, 11.33], [9.8, 8.33, 0.51], [10.6, 4.55, 0.66], [8.34, 3.12, 3.35], [0.72, 9.81, 11.9], [9.59, 7.98, 7.58], [1.77, 6.42, 12.04], [14.35, 2.44, 8.9], [4.25, 5.69, 14.51], [8.38, 1.84, 15.19], [11.42, 11.2, 7.36], [10.79, 4.99, 10.69], [0.11, 8.03, 7.96], [4.52, 12.34, 3.03], [1.53, 13.48, 11.52], [9.46, 4.04, 6.92], [4.65, 11.44, 11.48], [7.86, 5.12, 13.5], [3.39, 5.86, 8.11], [6.92, 6.26, 1.65], [13.49, 4.97, 14.01], [4.08, 0.18, 12.7], [3.04, 8.25, 5.05], [1.95, 2.91, 5.9], [12.14, 3.67, 4.09], [2.33, 0.99, 9.23], [10.61, 15.47, 12.98], [14.34, 5.52, 10.52], [10.98, 1.17, 9.41], [10.02, 6.77, 4.07], [14.05, 15.24, 11.24], [5.49, 2.63, 7.68], [7.29, 13.67, 13.17], [12.77, 10.78, 1.35], [0.72, 8.14, 15.34], [13.32, 6.93, 1.88], [11.08, 0.76, 1.98], [8.15, 11.42, 9.84], [5.0, 2.06, 3.74], [13.23, 1.43, 14.71], [4.33, 3.66, 11.24], [12.5, 8.72, 9.92], [5.2, 7.71, 11.29]]}}, "density": {"method": "The volume that VASP's r²SCAN gave after the learned potential's quench.", "known_error": "Against 31 measured amorphous metals it was 3% high on average, and its root-mean-square error in a change was 9%.", "g_per_cm3": 1.66}, "resistivity": {"method": "Calculated by the Kubo–Greenwood formula, in r²SCAN without spin, by our plane-wave PAW DFT code, at 500 eV on a shifted 3×3×3 mesh. The formula's delta function is broadened to a half-width of 0.1 eV at 1/e of its height. The conductivity is averaged over the axes. The structure is VASP's relaxed one, with no thermal motion, so the temperature enters only by the Fermi function. Spin–orbit coupling, localisation beyond the cell, and a real sample's impurities, voids and surfaces are left out.", "known_error": "It narrowly missed our bar on 93 measured amorphous metals with under 40% of Mn, Fe and Co. It was about 10% low on average, and the root-mean-square error of the logarithm was 26% (32% among films), against 53% for one constant. By a split made afterwards, the 71 that are based on transition metals give 21% against 28%, with 83% of clearly different pairs in the right order, where our bar is 85%. All ten that measure over 300 µΩ cm came out at 0.4 to 0.7 of that. Only one of the 93 held nitrogen, and none was a boride or phosphide of an early transition metal.", "at_300_k_microohm_cm": 124.0, "at_other_broadenings_microohm_cm": {"0.05 eV": 134.0, "0.2 eV": 132.0, "0.4 eV": 161.0}, "notes_on_the_results": {"cautions": ["Among the checked alloys that were calculated at 100 to 200 µΩ cm, one constant did as well as this method (22%), so a small difference from another such alloy may not be real."]}}, "density_of_states": {"method": "Our sums over the same levels, in r²SCAN without spin, by our plane-wave PAW DFT code, each broadened by exp(−x²/s²) with s = 0.15 eV, and counting both spins.", "known_error": "It wasn't checked against measurements. A measured Sommerfeld coefficient is larger than the bare one, by the electrons' coupling to vibrations and spins.", "at_the_fermi_level_per_ev_and_atom": 0.93}, "run_times": ["r²SCAN ground state and Kubo–Greenwood sums in our DFT code (100 atoms): 480 s on 16 vCPUs (AMD EPYC)."]}